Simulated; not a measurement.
{"title": "Al dissolved in TiB₂", "series": ["Al in conducting borides, oxides and phosphides, between the sites", "Al in conducting borides, oxides and phosphides, on a metal's site", "Al in conducting borides, oxides and phosphides, on a non-metal's site", "Guests in TiB₂, between the sites", "Guests in TiB₂, on the B site", "Guests in TiB₂, on the Ti site"], "method": "Plane-wave PAW DFT in our DFT code, in a neutral periodic cell of the ideal crystal, of fixed size, at 0 K, with no zero-point energy or spin–orbit coupling. The learned potential PET-OMat-S 1.0 proposed starting structures, and gives none of the values. r²SCAN relaxed them with quicker settings: a 2×2×2 k-mesh, a smearing of 0.2 eV, coarser grids, larger cores for a host's late metals, and plane waves that fade out around 390 eV. r²SCAN's energies are single points at those structures, on a 6×6×5 mesh (interpolated from a coarser one) with that cutoff at 390 eV and a search for lower electronic and magnetic states, and are extrapolated from a smearing of 0.1 eV to none. PBEsol, RPBE and optB86b-vdW gave single points on the coarse mesh, with spin only where r²SCAN has moments and with those structures stretched to each one's own lattice, and take r²SCAN's correction for the mesh.", "definitions": "A solution energy is that of putting one guest atom in the crystal, and is positive where that costs energy. The guest comes from face-centred cubic Al. A removed host atom goes to a reservoir at either of two limits. Each is where the host meets that pure element (hexagonal close-packed Ti; α-rhombohedral B) or, if that comes first, where the other element's vacancies cost nothing. Each method has its own limits, which are named as in r²SCAN. These are outer bounds, which ignore antisites, the host's other compounds and any that the guest would form. A relaxation volume is by how much the defect would swell the crystal at a fixed shape (which the bulk modulus also assumes), from the cell's pressure. The strain energy is roughly what that swelling would take off the solution energy, and hasn't been taken off. A route's highest saddle includes the making of any vacancy, and so is its activation energy in equilibrium, along its easiest direction. Routes and sites that aren't listed aren't compared, and may be lower.", "known_errors": "These solution energies haven't been checked against measurements. Interstitials' barriers in compounds haven't been checked against measurements. In compounds, activation energies were on average 51% off the measured ones, and 9 of 10 were too high. That misses our mark for the values. In tests, a final mesh 1.6 times as dense moved 9 solution energies by 0.03 eV on average (0.9% of their size, and 0.06 eV at most). Cells of twice the size moved 15 solution energies by 0.05 eV on average (1.4% of their size, and 0.19 eV at most). VASP in our DFT code's place moved 9 solution energies by 0.01 eV on average (0.3% of their size, and 0.03 eV at most).", "doubts": ["Some of these results are doubtful; see the notes after them."], "host": {"name": "TiB₂", "structure": "AlB₂ type", "space_group": "P6/mmm (191)", "r²SCAN lattice constants, Å": [3.025, 3.025, 3.222], "r²SCAN bulk modulus, GPa": 263, "supercell": "192 sites, at least 12.1 Å from their images", "formation energy, eV per atom": {"r²SCAN": -1.12, "PBEsol": -1.13, "RPBE": -1.04, "optB86b-vdW": -1.1}, "r²SCAN mean Bader charges, e": {"Ti": 1.54, "B": -0.77}, "r²SCAN chemical potentials, in eV from the pure elements'": {"Ti-rich": {"Ti": 0.0, "B": -1.68}, "B-rich": {"Ti": -3.36, "B": 0.0}}}, "sites": {"on the Ti site": {"solution energy, eV": {"against pure Ti": {"r²SCAN": 3.44, "PBEsol": 3.45, "RPBE": 3.26, "optB86b-vdW": 3.38}, "Ti-rich": {"r²SCAN": 3.44, "PBEsol": 3.45, "RPBE": 3.26, "optB86b-vdW": 3.38}, "B-rich": {"r²SCAN": 0.07, "PBEsol": 0.06, "RPBE": 0.15, "optB86b-vdW": 0.09}}, "agreement": "r²SCAN, PBEsol, RPBE and optB86b-vdW put its value against pure Ti from 3.26 to 3.45 eV, a spread of 6% of r²SCAN's value.", "in r²SCAN": {"guest's nearest atoms' distances, Å": {"B": [2.37, 2.37, 2.37, 2.37, 2.37, 2.37, 2.37, 2.37, 2.37, 2.37, 2.37, 2.37], "Ti": [3.02, 3.02, 3.02, 3.02, 3.02, 3.02]}, "guest's Bader charge, e": 2.44, "guest's Bader volume, Å³": 3.8, "guest's moment, μB": 0.0, "relaxation volume, Å³": -0.7, "those distances in the perfect crystal, Å": {"B": [2.38, 2.38, 2.38, 2.38, 2.38, 2.38, 2.38, 2.38, 2.38, 2.38, 2.38, 2.38], "Ti": [3.02, 3.02, 3.02, 3.02, 3.02, 3.02]}, "guest's distance from the site, Å": 0.0, "largest move of a host atom, Å": 0.02, "strain energy of the fixed cell, eV": 0.0, "atoms around the guest (x y z from it, Å)": "B -1.51 0.87 -1.61; B 1.51 -0.87 1.61; B -1.51 0.87 1.61; B 0.00 -1.74 1.61; B 0.00 -1.74 -1.61; B 0.00 1.74 1.61; B 1.51 -0.87 -1.61; B -1.51 -0.87 -1.61; B -1.51 -0.87 1.61; B 1.51 0.87 1.61; B 0.00 1.74 -1.61; B 1.51 0.87 -1.61; Ti -1.51 -2.61 0.00; Ti 1.51 -2.61 0.00; Ti -3.02 0.00 0.00; Ti 1.51 2.61 0.00; Ti -1.51 2.61 0.00; Ti 3.02 0.00 0.00; Ti 0.00 0.00 -3.25; Ti 0.00 0.00 3.25"}}, "on the B site": {"solution energy, eV": {"against pure B": {"r²SCAN": 4.69, "PBEsol": 4.74, "RPBE": 4.52, "optB86b-vdW": 4.57}, "Ti-rich": {"r²SCAN": 3.01, "PBEsol": 3.04, "RPBE": 2.97, "optB86b-vdW": 2.93}, "B-rich": {"r²SCAN": 4.69, "PBEsol": 4.74, "RPBE": 4.52, "optB86b-vdW": 4.57}}, "agreement": "r²SCAN, PBEsol, RPBE and optB86b-vdW put its value against pure B from 4.52 to 4.74 eV, a spread of 5% of r²SCAN's value.", "in r²SCAN": {"guest's nearest atoms' distances, Å": {"B": [1.94, 1.94, 1.94], "Ti": [2.45, 2.45, 2.45, 2.46, 2.46, 2.46]}, "guest's Bader charge, e": 1.73, "guest's Bader volume, Å³": 5.3, "guest's moment, μB": 0.0, "relaxation volume, Å³": 11.5, "those distances in the perfect crystal, Å": {"B": [1.75, 1.75, 1.75]}, "guest's distance from the site, Å": 0.0, "largest move of a host atom, Å": 0.19, "strain energy of the fixed cell, eV": 0.07, "atoms around the guest (x y z from it, Å)": "B 1.68 0.97 0.00; B 0.00 -1.94 0.00; B -1.68 0.97 0.00; Ti 1.57 -0.91 1.65; Ti -1.57 -0.91 1.65; Ti 0.00 1.82 1.65; Ti -1.57 -0.91 -1.65; Ti 1.57 -0.91 -1.66; Ti 0.00 1.82 -1.65; B 1.54 -2.66 0.00; B -1.54 -2.66 0.00; B -3.07 0.00 0.00; B 3.07 0.00 0.00; B -1.53 2.66 0.00; B 1.53 2.66 0.00; B 0.00 0.00 3.20; B 0.00 0.00 -3.21"}}, "added, as an interstitial": {"solution energy, eV": {"r²SCAN": 9.58, "PBEsol": 9.44, "RPBE": 9.17, "optB86b-vdW": 9.25}, "agreement": "r²SCAN, PBEsol, RPBE and optB86b-vdW put it from 9.17 to 9.58 eV, a spread of 4% of r²SCAN's value.", "in r²SCAN": {"form": "The guest is on a site of B, 0.03 Å from its centre. An atom of B (2.0 Å from the guest) lies off the sites, 1.69 Å from an atom of B.", "guest's nearest atoms' distances, Å": {"B": [1.94, 1.95, 1.95, 2.04], "Ti": [2.44, 2.46, 2.48, 2.48]}, "guest's Bader charge, e": 1.95, "guest's Bader volume, Å³": 4.6, "guest's moment, μB": 0.0, "relaxation volume, Å³": 20.4, "atoms around the guest (x y z from it, Å)": "B 0.00 1.94 -0.02; B 1.70 -0.96 0.04; B -1.70 -0.96 0.04; B 0.00 1.20 -1.64; Ti 0.00 -1.81 -1.63; Ti 0.00 -1.81 1.68; Ti -1.58 0.91 1.68; Ti 1.58 0.91 1.68; Ti -1.88 0.88 -1.60; Ti 1.88 0.88 -1.60; B 1.54 -2.65 0.03; B -1.54 -2.65 0.03; B 1.57 2.67 0.06; B -1.57 2.67 0.06; B 0.00 0.04 -3.11; B -3.11 0.00 0.08; B 3.11 -0.01 0.08; B 0.00 0.01 3.23; B 0.00 -3.49 0.03", "strain energy of the fixed cell, eV": 0.21}}}, "compared": {"Ti-rich": {"lowest of these sites": {"r²SCAN": "B site", "PBEsol": "B site", "RPBE": "B site", "optB86b-vdW": "B site"}, "each route's highest saddle over the guest on its lowest site, eV": {"as an interstitial": {"r²SCAN": 9.0, "PBEsol": 8.69, "RPBE": 8.55, "optB86b-vdW": 8.59}, "by Ti vacancies": {"r²SCAN": 11.19, "PBEsol": 11.72, "RPBE": 10.5, "optB86b-vdW": 11.21}}, "lowest of these routes": {"r²SCAN": "as an interstitial", "PBEsol": "as an interstitial", "RPBE": "as an interstitial", "optB86b-vdW": "as an interstitial"}}, "B-rich": {"lowest of these sites": {"r²SCAN": "Ti site", "PBEsol": "Ti site", "RPBE": "Ti site", "optB86b-vdW": "Ti site"}, "each route's highest saddle over the guest on its lowest site, eV": {"as an interstitial": {"r²SCAN": 11.94, "PBEsol": 11.68, "RPBE": 11.37, "optB86b-vdW": 11.42}, "by Ti vacancies": {"r²SCAN": 7.39, "PBEsol": 7.93, "RPBE": 7.1, "optB86b-vdW": 7.46}}, "lowest of these routes": {"r²SCAN": "by Ti vacancies", "PBEsol": "by Ti vacancies", "RPBE": "by Ti vacancies", "optB86b-vdW": "by Ti vacancies"}}}, "notes_on_the_results": {"doubts": ["The route as an interstitial has doubts, which its own record lists.", "The route by Ti vacancies has doubts, which its own record lists."]}, "run_times": ["r²SCAN relaxation of the perfect supercell, in our DFT code (192 atoms): 76 s on 16 vCPUs (AMD EPYC).", "r²SCAN single points at the full cutoff, on the fine mesh with a search for lower electronic states, and on the coarse mesh, in our DFT code, 6 runs (192 to 193 atoms): 688 to 952 s each on 16 vCPUs (AMD EPYC, Intel Xeon).", "single points in PBEsol, RPBE, optB86b-vdW, in our DFT code, 4 runs (192 to 193 atoms): 170 to 914 s each on 8 vCPUs (AMD EPYC, Intel Xeon).", "relaxations of a reference crystal or molecule in each functional, in our DFT code, 8 runs (2 to 36 atoms): 5 to 49 s each on 8 vCPUs (AMD EPYC).", "a search for single sites' forms with the learned potential PET-OMat-S 1.0, which only proposes structures, 2 runs (192 atoms): 75 to 171 s each on 4 vCPUs (AMD EPYC, Intel Xeon).", "r²SCAN relaxations of one site, in our DFT code, 2 runs (192 atoms): 80 to 82 s each on 8 vCPUs (AMD EPYC).", "a search for forms and paths with the learned potential PET-OMat-S 1.0, which only proposes structures (193 atoms): 3,438 s on 8 vCPUs (AMD EPYC).", "a stretch of the search for the lowest path, which is many r²SCAN relaxations and elastic bands, in our DFT code, 3 runs (193 atoms): 1,723 to 3,584 s each on 16 vCPUs (AMD EPYC).", "r²SCAN single points at the full cutoff, on the fine mesh with a search for lower electronic states, and on the coarse mesh, in our DFT code (193 atoms): 2,277 s on 32 vCPUs (Intel Xeon).", "single points in HSE06, in our DFT code (193 atoms): 47 s on one H200."]}